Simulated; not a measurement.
{"material": "amorphous Al₅₀B₄₅Zr₅ oxide", "nominal_atomic_percent": {"Al": 19.8, "B": 17.82, "O": 60.4, "Zr": 1.98}, "how_its_cells_were_made": "The learned potential PET-MAD-S 1.6 cooled 6 melts of about 101 atoms (starting temperature 3100 to 3600 K) at 85 to 100 K/ps, with its pressure corrected to DFT's, to 45% of their starting temperature, and then to 300 K in a few ps. VASP, in r²SCAN+rVV10 without spin, then relaxed each glass's atoms and volume at 0 K. Springs kept the hot anions from pairing. So fast a quench leaves more disorder than a real glass has, and the composition may really crystallise or unmix.", "cell": "Number 3 of 6. One cell's values scatter about the glass's.", "atoms_in_the_cell": {"Al": 20, "B": 18, "O": 61, "Zr": 2}, "structure": {"method": "A learned potential's quench, last relaxed in r²SCAN+rVV10 by our DFT code.", "cubic_cell_side_angstrom": 10.462, "positions_angstrom": {"Al": [[3.28, 9.34, 4.75], [1.03, 8.76, 8.17], [7.72, 10.31, 4.25], [2.81, 6.53, 8.33], [1.53, 8.0, 2.86], [8.0, 4.76, 2.34], [4.16, 8.44, 7.0], [0.37, 3.17, 1.09], [0.56, 5.28, 8.67], [8.57, 4.09, 7.1], [9.17, 1.85, 8.99], [0.9, 5.35, 2.73], [0.14, 9.58, 5.2], [0.51, 5.6, 5.74], [3.68, 1.11, 7.27], [0.24, 0.18, 0.44], [5.29, 9.68, 9.63], [9.63, 3.46, 3.78], [6.61, 5.2, 9.74], [3.16, 6.23, 4.99]], "B": [[6.16, 6.54, 1.51], [7.79, 5.62, 5.1], [8.89, 7.63, 5.0], [5.14, 3.75, 7.93], [3.15, 8.06, 0.31], [8.85, 4.47, 10.04], [4.52, 2.11, 1.96], [8.61, 1.87, 6.07], [5.01, 10.41, 3.05], [0.24, 0.83, 3.06], [4.03, 4.01, 3.37], [7.64, 0.73, 0.05], [3.92, 3.58, 5.89], [6.12, 1.58, 8.52], [5.69, 7.28, 8.31], [7.83, 1.75, 2.25], [1.44, 1.62, 9.12], [7.34, 8.61, 0.65]], "O": [[4.21, 2.79, 0.83], [6.33, 7.9, 1.18], [2.19, 6.47, 3.54], [3.96, 9.1, 0.03], [0.22, 0.65, 4.39], [7.68, 7.01, 5.08], [7.92, 2.99, 2.85], [0.33, 1.56, 8.39], [6.72, 6.76, 8.93], [2.71, 8.35, 7.95], [2.67, 1.46, 8.62], [5.17, 4.29, 9.17], [7.27, 1.38, 9.2], [5.46, 5.8, 0.59], [8.05, 4.45, 8.8], [0.62, 4.53, 4.33], [3.98, 7.77, 5.32], [0.78, 7.04, 8.69], [6.76, 5.99, 2.56], [0.27, 9.51, 6.88], [9.07, 0.56, 10.3], [1.21, 1.69, 0.11], [2.1, 8.19, 1.21], [7.98, 0.75, 5.72], [8.63, 8.23, 0.53], [0.58, 9.28, 9.83], [10.08, 7.06, 5.32], [5.87, 2.61, 7.66], [0.13, 2.17, 2.61], [8.31, 0.64, 2.84], [10.21, 4.83, 7.17], [5.59, 8.7, 8.14], [3.76, 10.09, 6.3], [3.79, 4.45, 4.73], [0.43, 10.27, 2.13], [1.6, 8.9, 4.38], [7.83, 4.76, 0.54], [7.31, 1.69, 1.0], [3.58, 2.31, 5.97], [8.95, 8.97, 4.61], [6.05, 10.05, 3.85], [3.2, 6.83, 10.15], [9.6, 3.23, 10.16], [4.41, 4.29, 6.93], [4.32, 2.7, 3.22], [5.08, 0.86, 1.99], [3.96, 4.94, 2.43], [0.16, 6.99, 2.22], [5.08, 0.68, 8.59], [9.85, 4.43, 2.14], [4.57, 6.72, 7.73], [2.24, 4.87, 8.97], [8.5, 5.03, 4.09], [2.12, 6.02, 6.41], [6.88, 9.86, 0.07], [7.38, 4.94, 6.19], [8.57, 2.33, 7.4], [1.68, 4.41, 1.31], [9.89, 5.54, 10.02], [9.18, 2.86, 5.36], [3.78, 9.86, 3.23]], "Zr": [[3.62, 4.67, 0.41], [10.42, 7.46, 0.26]]}}, "density": {"method": "The volume that VASP's r²SCAN+rVV10 gave after the learned potential's quench.", "known_error": "It was 4% from the measured density (root mean square) in 45 oxide glasses and dense films.", "g_per_cm3": 2.74}, "thermal_conductivity": {"method": "Calculated by the harmonic theory of Allen and Feldman, in r²SCAN+rVV10 without spin, by our plane-wave PAW DFT code. That relaxed the cell's atoms again at its volume, to 0.003 eV/Å, and found its force constants by perturbation theory, at 500 eV and Γ. They were interpolated to 4×4×4 wavevectors, with the long-ranged forces of the Born charges. A mode's diffusivity sums its couplings to the others by the heat flux, and we gave that sum's delta function a Gaussian's standard deviation of 1.7 meV, which is four spacings of the lower half of the modes. The modes have Bose–Einstein statistics, and the structure is frozen at every temperature. Anharmonicity, the long free paths of sound waves, any electrons' heat and a film's interfaces are left out.", "known_error": "It usually reads low, and it failed its check on films. For about 55 bulk oxide glasses at room temperature, it gave a median 0.8 of the measured value, and 0.65 to 1.1 for eight in ten. About a quarter of those were measured as diffusivities, which we multiplied by our own heat capacities. For 19 oxide and nitride films the median was 0.8 too, but that range was 0.5 to 1.6, and it predicted the changes between one laboratory's films no better than assuming none. In–Zn and In–Ga–Zn oxides read 0.45 to 0.75, and no oxide of Hf or Zr could be checked. Other temperatures are nearly unchecked, and the cold values can be much lower still, as Si₃N₄'s was at 100 K.", "at_300_k_w_per_m_k": 0.915, "along_x_y_and_z_at_300_k_w_per_m_k": [0.753, 0.933, 1.06], "by_temperature_w_per_m_k": {"100 K": 0.413, "150 K": 0.599, "200 K": 0.736, "250 K": 0.838, "300 K": 0.915, "400 K": 1.02, "500 K": 1.08, "600 K": 1.13}}, "dielectric_response": {"method": "Perturbation theory in r²SCAN+rVV10 by our DFT code, on a shifted 2×2×2 mesh, with the ions' part from the harmonic modes at Γ. One soft mode can dominate that part in a cell.", "known_error": "These weren't themselves checked against measurements. In 356 oxide cells both constants were a median 2% above those of a method in VASP, whose static constant erred by about 25% against measured oxides. That one was 1.6 to 1.8 times too high for five of nine films with much La or Zr, and only 0.4 to 0.6 of the four highest measured constants, those of Nb₂O₅, SrTa₂O₆, LaLuO₃ and a bismuth borate.", "electronic_dielectric_constant": 2.62, "static_dielectric_constant": 6.22, "mean_born_charges_e": {"Al": 2.77, "B": 2.25, "O": -1.72, "Zr": 4.5}}, "run_times": ["r²SCAN+rVV10 relaxation, perturbation theory with a field and Allen–Feldman sums in our DFT code (101 atoms): 412 s on 16 vCPUs (AMD EPYC)."]}